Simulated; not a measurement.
{"formula": "VMnGa2", "space_group": "P4/mmm", "property": "orbital make-up of the electronic states", "method": {"name": "r²SCAN, with Löwdin's projections of the states", "program": "our DFT code", "known_error": "In our tests on 61 crystals, our DFT code and VASP agreed within 0.05 eV on a centre and 1 point on a share nine times in ten, but another choice of orbitals often changes a share by 10 to 60% of itself, and typically moves a centre by 0.1 eV, or by 0.3 for an early metal's d and 0.7 for a metal's p."}, "notes": ["Our DFT code projects the states on free atoms' orbitals, made orthogonal by Löwdin's method, and our own script averages over energy, so counts and shares are approximate.", "A shell's centre is the mean energy of the middle 80% of its filled states, over all its element's atoms, and its marks are the means around their 10% and 90% points. Its count includes its share of the bonds, so a formally empty shell has one too.", "Energies are from the Fermi level, and states are counted down to −12 eV, or −17 for V 3d, Ga 4s and Ga 4p. A shell may have gaps between its marks, so its centre is a mean and needn't be a level. Weight in a distant band can pull a mark far out, and the centre too.", "Densities of states are of both spins, and are converged to about 5%, except beside narrow peaks and in dips. Those at the Fermi level are averaged over about 0.1 eV, so beside a steep edge they take in its tail.", "The rest of the states lies in shells that aren't named, such as most elements' outer s, or in no orbital, as between the atoms. Most metals' empty p shells aren't projected on, so their neighbours' counts and shares take in part of that weight.", "The remaining notes are on the crystal's structure and ground state.", "r²SCAN can give a metal moments that are too large, or that the real one lacks, and can choose the wrong order."], "values": {"filled_shells": {"V 3d": {"electrons_per_atom": 4.0, "centre_eV": -1.72, "lower_mark_eV": -4.3, "upper_mark_eV": -0.4}, "Mn 3d": {"electrons_per_atom": 5.7, "centre_eV": -2.46, "lower_mark_eV": -4.4, "upper_mark_eV": -0.7}, "Ga 4s": {"electrons_per_atom": 1.1, "centre_eV": -7.44, "lower_mark_eV": -10.5, "upper_mark_eV": -3.4}, "Ga 4p": {"electrons_per_atom": 2.5, "centre_eV": -3.97, "lower_mark_eV": -8.6, "upper_mark_eV": -1.2}}, "states_at_the_fermi_level_per_eV_per_atom": 0.35, "mean_states_per_eV_per_atom_in_ranges_from_the_fermi_level": {"−1.5 to 0 eV": 0.67, "−0.3 to 0 eV": 0.43, "0 to 0.3 eV": 0.36, "0 to 1.5 eV": 0.75}, "shares_at_the_fermi_level_percent": {"V 3d": 47, "Mn 3d": 32, "Ga 4p": 12, "Ga 4s": 1, "the rest": 7}, "states_at_the_fermi_level_per_eV_per_atom_of_its_element": {"V 3d": 0.67, "Mn 3d": 0.46, "Ga 4s": 0.008, "Ga 4p": 0.085}}, "structure": {"cell": {"a": 2.678, "c": 7.718}, "sites": [["V", "1a", 0, 0, 0], ["Mn", "1b", 0, 0, 0.5], ["Ga", "2h", 0.5, 0.5, 0.2511]], "relaxed_in": "r²SCAN", "starting_structure": "a calculated one from the Alexandria database"}, "ground_state": {"method": "r²SCAN", "program": "our DFT code", "energy_above_hull_meV_per_atom": 54, "magnetic_order": "antiferromagnetic"}, "notes_on_the_results": {"notes": ["Within 1.5 eV of the Fermi level the density of states, per eV and atom and averaged over about 0.1 eV, is highest (1.17) at +1.15 eV. Within 1.5 eV of the Fermi level it is lowest (0.35) at the Fermi level."]}, "run_times": {"this_property": ["Our DFT code, r²SCAN single point with density of states (8 atoms, 507 k-points, 2,880-point k-mesh for the density of states, spin-polarised): 12 s on 16 vCPUs (AMD EPYC)."]}}